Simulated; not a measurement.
{"material": "amorphous Si₆₅Y₂₇Al₈ oxide", "nominal_atomic_percent": {"Al": 2.83, "O": 64.6, "Si": 23.01, "Y": 9.56}, "how_its_cells_were_made": "The learned potential PET-MAD-S 1.6 cooled 6 melts of about 98 atoms (starting temperature 3800 to 4500 K) at 84 to 98 K/ps, with its pressure corrected to DFT's, to 45% of their starting temperature, and then to 300 K in a few ps. VASP, in r²SCAN+rVV10 without spin, then relaxed each glass's atoms and volume at 0 K. Springs kept the hot anions from pairing. So fast a quench leaves more disorder than a real glass has, and the composition may really crystallise or unmix.", "cell": "Number 1 of 6. One cell's values scatter about the glass's.", "atoms_in_the_cell": {"Al": 3, "O": 64, "Si": 23, "Y": 9}, "structure": {"method": "A learned potential's quench, last relaxed in r²SCAN+rVV10 by our DFT code.", "cubic_cell_side_angstrom": 11.16, "positions_angstrom": {"Al": [[6.56, 2.68, 3.91], [10.33, 6.93, 2.51], [3.53, 1.86, 3.42]], "O": [[3.55, 5.83, 5.07], [4.9, 2.97, 3.41], [10.99, 10.62, 0.04], [9.52, 1.07, 5.57], [8.56, 7.36, 10.66], [7.34, 0.36, 6.79], [4.64, 4.27, 6.91], [7.04, 1.05, 4.27], [5.73, 6.9, 9.17], [8.44, 10.04, 4.79], [3.79, 5.01, 11.15], [1.43, 6.1, 10.54], [6.57, 3.31, 5.62], [4.04, 8.99, 9.22], [8.57, 9.76, 0.4], [0.17, 3.86, 8.73], [6.9, 7.9, 1.48], [7.68, 3.44, 2.82], [10.02, 3.31, 10.87], [11.08, 3.29, 5.05], [0.09, 7.57, 1.19], [6.44, 0.83, 9.37], [6.56, 6.1, 6.14], [1.54, 3.58, 11.04], [10.33, 10.89, 8.54], [11.07, 9.65, 4.66], [3.14, 1.3, 1.85], [6.9, 5.86, 3.2], [9.35, 7.56, 5.7], [9.72, 6.12, 8.69], [3.43, 0.46, 4.54], [6.3, 8.36, 4.11], [1.65, 10.31, 9.24], [4.77, 10.37, 1.96], [8.79, 8.58, 8.32], [2.37, 8.7, 4.28], [2.19, 8.58, 11.05], [10.83, 5.53, 6.28], [6.55, 9.12, 10.25], [9.3, 3.53, 6.91], [8.99, 1.05, 0.65], [5.0, 2.87, 9.47], [3.53, 10.95, 10.88], [3.0, 5.92, 7.87], [0.59, 1.52, 9.7], [1.52, 1.61, 6.09], [6.23, 9.15, 7.71], [6.79, 4.23, 8.04], [2.06, 5.26, 1.92], [4.67, 7.13, 2.63], [8.98, 1.86, 9.11], [11.09, 7.93, 9.7], [9.31, 5.56, 2.11], [8.91, 4.85, 4.61], [3.87, 0.87, 7.09], [1.92, 10.26, 6.33], [9.91, 10.73, 2.58], [5.44, 1.4, 0.61], [0.1, 6.63, 3.96], [9.32, 8.27, 3.02], [2.02, 4.13, 6.42], [2.39, 3.08, 4.0], [0.8, 7.8, 6.28], [7.37, 2.92, 10.76]], "Si": [[0.29, 11.04, 9.69], [1.5, 3.07, 5.3], [8.83, 2.17, 10.71], [10.78, 6.96, 5.43], [8.08, 0.42, 5.31], [0.35, 3.07, 10.13], [9.49, 7.58, 9.33], [6.27, 7.31, 2.86], [5.58, 8.48, 9.04], [2.9, 9.71, 10.1], [9.67, 10.78, 1.0], [5.99, 2.0, 10.4], [9.69, 9.62, 3.78], [1.28, 9.11, 5.35], [3.31, 5.15, 6.46], [2.24, 4.98, 0.38], [8.25, 4.91, 3.09], [7.6, 8.48, 0.19], [6.28, 4.61, 6.53], [4.21, 0.4, 1.06], [2.76, 0.46, 6.04], [0.9, 7.61, 11.02], [9.95, 4.28, 5.65]], "Y": [[3.83, 5.11, 3.08], [5.69, 1.83, 7.47], [10.52, 1.62, 7.29], [7.38, 8.09, 6.07], [4.26, 9.24, 3.6], [8.76, 4.23, 8.85], [0.8, 5.96, 8.22], [7.96, 10.56, 8.69], [4.7, 5.07, 9.23]]}}, "density": {"method": "The volume that VASP's r²SCAN+rVV10 gave after the learned potential's quench.", "known_error": "It was 4% from the measured density (root mean square) in 45 oxide glasses and dense films.", "g_per_cm3": 3.05}, "thermal_conductivity": {"method": "Calculated by the harmonic theory of Allen and Feldman, in r²SCAN+rVV10 without spin, by our plane-wave PAW DFT code. That relaxed the cell's atoms again at its volume, to 0.003 eV/Å, and found its force constants by perturbation theory, at 500 eV and Γ. They were interpolated to 4×4×4 wavevectors, with the long-ranged forces of the Born charges. A mode's diffusivity sums its couplings to the others by the heat flux, and we gave that sum's delta function a Gaussian's standard deviation of 1.4 meV, which is four spacings of the lower half of the modes. The modes have Bose–Einstein statistics, and the structure is frozen at every temperature. Anharmonicity, the long free paths of sound waves, any electrons' heat and a film's interfaces are left out.", "known_error": "It usually reads low, and it failed its check on films. For about 55 bulk oxide glasses at room temperature, it gave a median 0.8 of the measured value, and 0.65 to 1.1 for eight in ten. About a quarter of those were measured as diffusivities, which we multiplied by our own heat capacities. For 19 oxide and nitride films the median was 0.8 too, but that range was 0.5 to 1.6, and it predicted the changes between one laboratory's films no better than assuming none. In–Zn and In–Ga–Zn oxides read 0.45 to 0.75, and no oxide of Hf or Zr could be checked. Other temperatures are nearly unchecked, and the cold values can be much lower still, as Si₃N₄'s was at 100 K.", "at_300_k_w_per_m_k": 0.72, "along_x_y_and_z_at_300_k_w_per_m_k": [0.819, 0.752, 0.59], "by_temperature_w_per_m_k": {"100 K": 0.388, "150 K": 0.518, "200 K": 0.608, "250 K": 0.672, "300 K": 0.72, "400 K": 0.787, "500 K": 0.828, "600 K": 0.856}}, "dielectric_response": {"method": "Perturbation theory in r²SCAN+rVV10 by our DFT code, on a shifted 2×2×2 mesh, with the ions' part from the harmonic modes at Γ. One soft mode can dominate that part in a cell.", "known_error": "These weren't themselves checked against measurements. In 356 oxide cells both constants were a median 2% above those of a method in VASP, whose static constant erred by about 25% against measured oxides. That one was 1.6 to 1.8 times too high for five of nine films with much La or Zr, and only 0.4 to 0.6 of the four highest measured constants, those of Nb₂O₅, SrTa₂O₆, LaLuO₃ and a bismuth borate.", "electronic_dielectric_constant": 2.59, "static_dielectric_constant": 7.26, "mean_born_charges_e": {"Al": 2.65, "O": -1.78, "Si": 3.22, "Y": 3.53}}, "run_times": ["r²SCAN+rVV10 relaxation, perturbation theory with a field and Allen–Feldman sums in our DFT code (99 atoms): 510 s on 16 vCPUs (AMD EPYC)."]}